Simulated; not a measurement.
{"formula": "Ta3VRu4", "space_group": "Pmmm", "property": "electric field gradients and quadrupole couplings", "method": {"name": "r²SCAN", "program": "dft", "known_error": "In our tests on 74 crystals, none a known magnet or with a U, 83 quadrupole couplings lay typically 10% from the measured ones, but small ones can be far off, and in four salts with nearly degenerate d orbitals Fe's Mössbauer splittings were mostly 1.6 to 3 times too large."}, "notes": ["The gradients are for atoms at rest. Vzz is the tensor's principal value of largest size. A coupling is the size of eQVzz/h, for the isotope's tabulated quadrupole moment Q (Stone, IAEA, INDC(NDS)-0833, 2021). A site's number counts its element's sites in the structure's order.", "Spin–orbit coupling is left out, which can move the gradients at and beside Ta. In our tests it moved some heavy elements' by next to nothing, and Bi's in Bi₂Se₃ by over half.", "The gradients are those of the magnetic state, whose order, uneven filling of the orbitals or slight distortion can give a site a gradient or an asymmetry that the structure's symmetry forbids. Where it makes a site's atoms differ, the largest is given. An NQR line leaves out the hyperfine field of that order, which would split it.", "The remaining notes are on the crystal's structure and ground state.", "r²SCAN can give a metal moments that are too large, or that the real one lacks, and can choose the wrong order."], "caution": "Some of these results are doubtful; see the notes after them.", "values": {"sites": {"Ta1": {"Vzz_1e21_V_per_m2": 5.02, "asymmetry": 0.74, "isotope": "181Ta", "quadrupole_coupling_size_MHz": 385, "highest_NQR_line_MHz": 77.6}, "Ta2": {"Vzz_1e21_V_per_m2": -0.86, "asymmetry": 0.08, "isotope": "181Ta", "quadrupole_coupling_size_MHz": 65.8, "highest_NQR_line_MHz": 14.1}, "V": {"Vzz_1e21_V_per_m2": -0.93, "asymmetry": 0.22, "Vzz_axis": "along b", "isotope": "51V", "quadrupole_coupling_size_MHz": 1.17, "highest_NQR_line_MHz": 0.25}, "Ru1": {"Vzz_1e21_V_per_m2": 5.0, "asymmetry": 0.64, "isotope": "101Ru", "quadrupole_coupling_size_MHz": 55.6, "highest_NQR_line_MHz": 15.6}, "Ru2": {"Vzz_1e21_V_per_m2": -3.01, "asymmetry": 0.56, "isotope": "101Ru", "quadrupole_coupling_size_MHz": 33.5, "highest_NQR_line_MHz": 9.51}, "Ru3": {"Vzz_1e21_V_per_m2": 4.68, "asymmetry": 0.15, "isotope": "101Ru", "quadrupole_coupling_size_MHz": 52.0, "highest_NQR_line_MHz": 15.5}}}, "structure": {"cell": {"a": 3.283, "b": 4.306, "c": 8.673}, "sites": [["Ta", "1a", 0, 0, 0], ["Ta", "2r", 0, 0.5, 0.2642], ["V", "1c", 0, 0, 0.5], ["Ru", "1f", 0.5, 0.5, 0], ["Ru", "1h", 0.5, 0.5, 0.5], ["Ru", "2s", 0.5, 0, 0.2444]], "relaxed_in": "r²SCAN", "starting_structure": "a calculated one from the Alexandria database"}, "ground_state": {"method": "r²SCAN", "program": "dft", "energy_above_hull_meV_per_atom": 61, "magnetic_order": "antiferromagnetic"}, "notes_on_the_results": {"notes": ["By Löwdin's projections, V's d orbitals hold 3.76 electrons, and dxy + dx²−y² − (dxz + dyz)/2 − dz² is 0.00, with z along the axis of Vzz. These counts move charge from anions to cations, so they compare only between sites with like neighbours, and to about 0.03 electron. A positive imbalance makes Vzz more positive, but uneven p orbitals, which aren't counted, often outweigh it.", "At Ta1, Ta2, Ru1, Ru2 and Ru3, a coarser mesh of k-points may change the gradient by up to a quarter, or by 0.04 × 10²¹ V/m² where it is small.", "The remaining notes are on the crystal's structure and ground state.", "Against the structure on which the magnetic orders were first compared, the lowest one's relaxation strains the crystal by up to 1.2%."]}, "run_times": {"this_property": ["r²SCAN single point with electric field gradients, 2 runs (16 atoms, spin-polarised): 27 s (360 k-points) and 69 s (768 k-points) on 16 vCPUs (AMD EPYC).", "r²SCAN single point (16 atoms, 384 k-points, spin-polarised): 33 s on 16 vCPUs (AMD EPYC).", "Together these used 34 vCPU-minutes."]}}